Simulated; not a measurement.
{"formula": "Bi4SeS2", "space_group": "R-3m", "property": "phonon-limited electrical resistivity", "method": {"name": "An attempt at harmonic phonons and their coupling to the electrons by linear response in PBEsol, with spin–orbit coupling, and then at the Boltzmann equation, whose result our own script scales to the converged plasma energy", "program": "dft"}, "notes": ["Se and S are ordered here on sites with like surroundings, over which a real sample may mix them at random. The resistivity is the ordered model's. Scattering by disorder is left out, and can far outweigh the phonons', so the disordered alloy's may be many times higher.", "The DFT code relaxed the crystal again in PBEsol, where its volume is 3.6% smaller and its cell's proportions change by 3%. Linear response gave its harmonic phonons and their coupling to the electrons, with spin–orbit coupling, on a mesh that stands for a supercell 16 Å wide. The electrons' smearing of 0.4 eV, with which the phonons were calculated, can hide a weak charge-density wave. For the sums over the Fermi surface, the phonons and their coupling were interpolated onto a much denser mesh.", "The second relaxation and the linear response have no dispersion forces.", "The second relaxation has no spin–orbit coupling.", "It's in PBEsol since we don't run r²SCAN's linear response with spin–orbit coupling."], "caution": "Some of these results are doubtful; see the notes after them.", "structure": {"cell": {"a": 4.207, "c": 39.907}, "sites": [["Bi", "6c", 0, 0, 0.1447], ["Bi", "6c", 0, 0, 0.2862], ["Se", "3a", 0, 0, 0], ["S", "6c", 0, 0, 0.4143]], "relaxed_in": "r²SCAN+rVV10", "starting_structure": "a calculated one, made by putting other elements into a structure from the Materials Project or the Crystallography Open Database and relaxing it with the learned potential PET-OMat"}, "values": {"resistivity_300K_microohm_cm": null}, "ground_state": {"method": "r²SCAN+rVV10", "program": "dft", "energy_above_hull_meV_per_atom": 42, "magnetic_order": "none"}, "notes_on_the_results": {"notes": ["No value is given. It is a semimetal or a poor metal, with a plasma energy of 1.5 eV in PBEsol, whose few carriers depend too much on the functional and the mesh.", "The run's numbers follow all the same. They may be far off.", "By the Boltzmann equation, phonons give a perfect crystal 61.7 μΩ cm at 300 K, as the inverse of its mean conductivity. It is 55.0 in the plane of a and b, and 81.6 along c.", "Carriers, in PBEsol: a plasma energy of 1.49 eV, 0.08 states per eV per atom at the Fermi level, and a root mean square speed of 0.55 × 10⁶ m/s. The plasma energy is a root mean square over directions. It is 1.55 in the plane of a and b, and 1.34 along c. The density of states is averaged over much less than 0.1 eV, and a mean over that range differs from it.", "Scattering: λ = 0.12, and λ_tr = 0.12 with each collision counted by how much it turns the current. Half of λ_tr comes from phonons under 12.4 meV. The lifetime, by Drude's formula, is 35.9 fs.", "In μΩ cm, the resistivity is 1207 λ_tr over the square of the plasma energy in eV, times 0.97 for how fully 300 K excites the phonons, and times 0.99 for the rest: the current favours the states that scatter least, and the bands change within kT of the Fermi level. With only the temperature and the phonons' excitation changed, as in Ziman's formula, it rises by 0.350% per K at 300 K, and falls to 11.7 μΩ cm at 77 K, where that formula errs high. Half of the resistivity at 77 K comes from phonons under 9.5 meV.", "The mean free path, weighted by the current, is 21.4 nm. A square wire 8 nm wide along a, the best of three directions at right angles, would have 171 μΩ cm, if its walls scatter every electron diffusely. Wires in other directions may differ: in our two tests on cubic metals, they gave up to 7% more in NiAl, and about twice as much in ReO₃.", "By Drude's formula, the resistivity is scaled from the plasma energy on the Fermi surface's mesh to the converged one. The mean free path isn't scaled, and its change with the mesh isn't given. With an eighth of the points on the mesh for the Fermi surface, the resistivity comes out 6% higher, and changes by up to 6% along single directions, and the wire's differs by 3%. That is usually mostly the coarser mesh's own error, and no error bar. The full mesh's density of states is within 3% of the converged one. The phonons' own mesh wasn't refined. At q = (0, 0, 1.5) and q = (0.5, 0, 0.5) in the reciprocal axes of the cell that is given, where a distortion would double the primitive cell, the phonons are merely interpolated, so an instability there could be missed."], "on_the_method": {"known_error": "In our tests on 16 heavy metals it gave 0.6 to 1.3 times the measured resistivities, and typically 0.85 times. Those runs had passed the checks that this one failed."}}, "run_times": {"this_property": ["PBEsol single point (7 atoms, 64 k-points): 5 s on 4 vCPUs (Intel Xeon).", "PBEsol relaxation, 2 runs (7 atoms): 14 s (432 k-points, 5 steps) and 17 s (196 k-points, 8 steps) on 4 vCPUs (Intel Xeon).", "PBEsol+SOC DFPT electron–phonon coupling with its ground state, Boltzmann resistivity and Eliashberg equations (7 atoms, 128 k-points, 16-point q-mesh, 3,456-point fine k- and q-mesh): 85 min on 60 vCPUs (Intel Xeon).", "Together these used 85 vCPU-hours."]}}